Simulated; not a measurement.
{"formula": "Nb4AlC3", "space_group": "P6_3/mmc", "property": "relaxed structure and ground state", "method": {"name": "revPBE", "program": "dft", "in_general": "The crystal is relaxed with density functional theory in a plane-wave PAW code, using revPBE, a GGA functional, with spin. DFT starts from a learned potential's guess (PET-MAD or PET-OMat) where that lies near the starting structure, and from the starting structure too where the guess goes far. A few collinear magnetic orders are tried wherever a moment survives, and the relaxation keeps the starting symmetry unless such an order lowers it. All this is at 0 K, for perfectly ordered crystals, without zero-point energy, spin–orbit coupling, a Hubbard U or long-range dispersion forces."}, "values": {"volume_Å3_per_atom": 13.17, "density_g_per_cm3": 6.85, "formation_energy_eV_per_atom": -0.559, "band_gap_eV": 0.0, "magnetic_order": "none"}, "structure": {"cell": {"a": 3.157, "c": 24.402}, "sites": [["Nb", "4e", 0, 0, 0.1567], ["Nb", "4f", "1/3", "2/3", 0.055], ["Al", "2c", "1/3", "2/3", 0.25], ["C", "2a", 0, 0, 0], ["C", "4f", "1/3", "2/3", 0.6082]], "relaxed_in": "revPBE", "starting_structure": "a calculated one from the Materials Project", "before_relaxation": {"space_group": "P6_3/mmc", "cell": {"a": 3.16, "c": 24.365}, "sites": [["Nb", "4e", 0, 0, 0.1572], ["Nb", "4f", "1/3", "2/3", 0.0552], ["Al", "2c", "1/3", "2/3", 0.25], ["C", "2a", 0, 0, 0], ["C", "4f", "1/3", "2/3", 0.6087]]}}, "notes_on_the_results": {"notes": ["Relaxed Nb₄AlC₃: space group P6_3/mmc, 16 atoms in the primitive cell, 13.17 Å³ per atom, 6.85 g/cm³", "Neighbours: Nb1 has 3 C at 2.17 Å, 3 Al at 2.92 Å and 9 Nb (3 at 3.08 and 6 at 3.16 Å). Nb2 has 6 C (3 at 2.24 and 3 at 2.26 Å) and 12 Nb (3 at 3.08, 6 at 3.16 and 3 at 3.25 Å) [NbC₆ octahedron]. Al has 6 Nb at 2.92 Å and 6 Al at 3.16 Å [anticuboctahedron]. C1 has 6 Nb at 2.26 Å. C2 has 6 Nb (3 at 2.17 and 3 at 2.24 Å).", "Formation energy: −0.559 eV per atom, from bcc Nb (space group Im-3m), fcc Al (space group Fm-3m) and graphite (space group P6_3/mmc).", "Magnetism: no moments. No lower state came from starting with parallel spins.", "Band gap (revPBE): none, so it is a metal. Its electrons could fill whole bands, but these overlap the next by at least 1.47 eV. The density of states at the Fermi level, averaged over about 0.1 eV, is 0.29 per eV per atom."]}, "run_times": {"this_calculation": ["revPBE single point, 5 runs (16 atoms): from 7 s (49 k-points, spin-polarised) to 13 s (512 k-points) on 4 vCPUs (AMD EPYC), summing to 50 s.", "revPBE relaxation (16 atoms, 288 k-points, 6 steps): 6 s on 16 vCPUs (AMD EPYC).", "revPBE single point with band energies (16 atoms, 294 k-points, bands at 116 k-points): 14 s on 16 vCPUs (AMD EPYC).", "Together these used 8.7 vCPU-minutes."]}}